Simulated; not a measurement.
{"formula": "Pd2Pt3Au", "space_group": "C2/m", "property": "orbital make-up of the electronic states", "method": {"name": "r²SCAN, with Löwdin's projections of the states", "program": "our DFT code", "known_error": "In our tests on 61 crystals, our DFT code and VASP agreed within 0.05 eV on a centre and 1 point on a share nine times in ten, but another choice of orbitals often changes a share by 10 to 60% of itself, and typically moves a centre by 0.1 eV, or by 0.3 for an early metal's d and 0.7 for a metal's p."}, "notes": ["Our DFT code projects the states on free atoms' orbitals, made orthogonal by Löwdin's method, and our own script averages over energy, so counts and shares are approximate.", "A shell's centre is the mean energy of the middle 80% of its filled states, over all its element's atoms, and its marks are the means around their 10% and 90% points. Its count includes its share of the bonds, so a formally empty shell has one too.", "Energies are from the Fermi level, and states are counted down to −12 eV. A shell may have gaps between its marks, so its centre is a mean and needn't be a level. Weight in a distant band can pull a mark far out, and the centre too.", "Densities of states are of both spins, and are converged to about 5%, except beside narrow peaks and in dips. Those at the Fermi level are averaged over about 0.1 eV, so beside a steep edge they take in its tail.", "The rest of the states lies in shells that aren't named, such as most elements' outer s, or in no orbital, as between the atoms. Most metals' empty p shells aren't projected on, so their neighbours' counts and shares take in part of that weight.", "These states are calculated without spin–orbit coupling, which would split Au 5d and Pt 5d."], "structure": {"cell": {"a": 11.888, "b": 3.949, "c": 8.855, "beta": 116.53}, "sites": [["Pd", "4i", 0.041, 0, 0.3699], ["Pd", "4i", 0.2926, 0, 0.628], ["Pt", "4i", 0.124, 0, 0.1229], ["Pt", "4i", 0.2089, 0, 0.8767], ["Pt", "4i", 0.4577, 0, 0.123], ["Au", "4i", 0.3745, 0, 0.3783]], "relaxed_in": "r²SCAN", "starting_structure": "a calculated one from the Alexandria database"}, "values": {"filled_shells": {"Pd 4d": {"electrons_per_atom": 9.3, "centre_eV": -2.42, "lower_mark_eV": -5.0, "upper_mark_eV": -0.5}, "Pt 5d": {"electrons_per_atom": 8.9, "centre_eV": -3.14, "lower_mark_eV": -5.8, "upper_mark_eV": -0.5}, "Au 5d": {"electrons_per_atom": 9.7, "centre_eV": -4.14, "lower_mark_eV": -5.8, "upper_mark_eV": -1.3}}, "states_at_the_fermi_level_per_eV_per_atom": 1.53, "mean_states_per_eV_per_atom_in_ranges_from_the_fermi_level": {"−1.5 to 0 eV": 1.52, "−0.3 to 0 eV": 1.95, "0 to 0.3 eV": 1.06, "0 to 1.5 eV": 0.45}, "shares_at_the_fermi_level_percent": {"Pt 5d": 61, "Pd 4d": 29, "Au 5d": 5, "the rest": 5}, "states_at_the_fermi_level_per_eV_per_atom_of_its_element": {"Pd 4d": 1.33, "Pt 5d": 1.87, "Au 5d": 0.44}}, "ground_state": {"method": "r²SCAN", "program": "our DFT code", "energy_above_hull_meV_per_atom": 44, "magnetic_order": "none"}, "notes_on_the_results": {"notes": ["Within 1.5 eV of the Fermi level the density of states, per eV and atom and averaged over about 0.1 eV, is highest (2.19) at −0.25 eV. Within 1.5 eV of the Fermi level it is lowest (0.25) at +1.25 eV."]}, "run_times": {"this_property": ["Our DFT code, r²SCAN single point with density of states (12 atoms, 10×10×10 k-mesh, 18×18×18 k-mesh for the density of states): 8.5 min on 16 vCPUs (Intel Xeon)."]}}